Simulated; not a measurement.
{"material": "amorphous In₅₆Ge₂₃Si₂₁ oxide", "family": "amorphous oxide semiconductors", "design": {"base": "In", "second": "Ge", "second_percent": 23, "third": "Si", "third_percent": 21, "fourth": null, "fourth_percent": 0}, "nominal_atomic_percent": {"Ge": 8.46, "In": 20.59, "O": 63.24, "Si": 7.72}, "method": "One cell of this glass, which learned potentials quenched from the melt and DFT then relaxed. One cell's values scatter about the glass's. Springs kept the hot anions from pairing. So fast a quench leaves more disorder than a real glass has, and the composition may really crystallise or unmix. VASP then calculated the cells in r²SCAN+rVV10 at one k-point, without spin. A cell counts as relaxed if no force is over 0.15 eV/Å. A learned potential proposes how the ions follow a strain or a field, and directions in which it slides are pinned. That can leave one cell's modulus a fifth too high. The moduli are Voigt's averages, an upper bound. Neighbours are counted within 1.32 times the cation's usual distance to its three nearest anions, and their means are over the cations. The mean bond length averages each kind of bond's median. The formation energy is from the elements' crystals and molecules, whose runs had their own cutoff and k-meshes, with no correction. The electrons' responses are plain r²SCAN's. The spectrum is of independent electrons on a finer mesh, with the empty bands raised by HSE06's shift. Tauc's line is fitted where α is 30,000 to 200,000 per cm, and no gap is given where it ends well below the cells' lowest transitions. The index is at 633 nm, from ε∞ in a finite field, with that spectrum's dispersion.", "check_against_measurements": {"summary": "Against measurements on dense films and bulk glasses of oxides and oxynitrides, this method's mean error, and its root-mean-square error in a change, were: density 1% low and 5% (45 cases); Young's modulus 18% low and 21% (29 cases); index 1% high and 3% (34 cases); dielectric constant κ 3% low and 37% (76 cases); Tauc gap 13% low and 23% (31 cases, and 1 with no value). Over amorphous materials of all sorts, they were 1% high and 2% for 50 bond lengths, and 1% high and 13% for 53 coordination numbers. No formation energy or thermal conductivity was compared.", "properties": {"density": {"bar": "met", "least_change_taken_as_resolved": "12%"}, "Young's modulus": {"bar": "missed, with an error in a change of 21% (23% among films), against a bar of 11% and 64% for predicting no change", "least_change_taken_as_resolved": "26%"}, "refractive index": {"bar": "missed, with an error in a change of 4.1% among films, against a bar of 3.5% and 19% for predicting no change", "least_change_taken_as_resolved": "7%"}, "dielectric constant κ": {"bar": "missed, with an error in a change of 37% (45% among films), against a bar of 15% and 90% for predicting no change", "least_change_taken_as_resolved": "57%"}, "mean bond length": {"bar": "missed, with an error in a change of 2.7% among films, against a bar of 2% and 22% for predicting no change", "least_change_taken_as_resolved": "4%"}, "mean coordination number": {"bar": "missed, with an error in a change of 13% (15% among films), against a bar of 10% and 69% for predicting no change", "least_change_taken_as_resolved": "17%"}}}, "atoms_in_the_cell": {"Ge": 8, "In": 20, "O": 62, "Si": 8}, "density_g_per_cm3": 5.307, "youngs_modulus_gpa": 94.991, "mean_coordination": 5.056, "mean_bond_length_angstrom": 1.986, "formation_energy_ev_per_atom": -2.05, "static_dielectric_constant": 10.817, "refractive_index": 1.878, "bulk_modulus_gpa": 87.655, "shear_modulus_gpa": 35.998, "electronic_dielectric_constant": 3.408, "hse06_gap_between_levels_at_gamma_ev": 3.0, "failures": [], "structure_from_the_learned_potential": {"cubic_cell_side_angstrom": 10.885, "positions_angstrom": {"Ge": [[5.453, 8.51, 7.482], [1.327, 10.269, 8.384], [0.449, 6.699, 8.148], [2.965, 1.783, 9.848], [6.081, 6.507, 9.497], [5.269, 0.738, 1.219], [3.147, 6.539, 6.375], [4.771, 3.933, 0.275]], "In": [[10.226, 9.207, 10.623], [1.967, 7.305, 0.059], [0.79, 8.249, 5.536], [9.486, 8.044, 2.867], [3.217, 5.699, 3.226], [7.769, 2.767, 1.44], [8.408, 8.604, 7.104], [9.036, 5.811, 10.727], [4.663, 2.195, 4.142], [6.172, 7.725, 4.653], [1.4, 4.321, 0.563], [7.594, 0.395, 9.302], [6.418, 6.025, 2.12], [4.527, 1.221, 7.234], [10.359, 2.367, 9.842], [4.05, 9.587, 9.887], [2.517, 4.278, 8.374], [7.723, 0.95, 5.977], [7.443, 3.722, 8.076], [7.195, 8.991, 0.862]], "O": [[8.255, 10.619, 4.341], [9.438, 1.558, 2.642], [4.673, 4.954, 1.701], [10.269, 7.633, 7.077], [0.461, 2.607, 1.24], [2.298, 6.796, 4.852], [0.939, 2.037, 3.854], [8.31, 9.426, 9.979], [10.239, 6.788, 4.33], [9.527, 3.038, 7.965], [8.196, 5.056, 4.06], [6.062, 10.63, 10.743], [4.526, 7.522, 3.061], [9.164, 7.559, 0.885], [10.393, 4.379, 10.554], [7.789, 4.767, 1.224], [0.768, 0.216, 2.016], [5.71, 5.645, 4.215], [2.758, 9.489, 2.885], [0.629, 5.034, 7.945], [3.639, 4.976, 6.818], [7.046, 0.918, 2.157], [1.952, 7.386, 7.38], [0.274, 9.178, 3.734], [6.492, 9.148, 6.122], [2.843, 3.823, 4.12], [7.657, 5.493, 9.152], [3.073, 1.826, 5.599], [2.445, 5.539, 10.035], [4.514, 7.65, 6.196], [1.46, 2.668, 9.46], [0.815, 3.17, 6.129], [1.755, 5.976, 1.787], [5.823, 2.503, 0.471], [6.435, 3.221, 3.641], [3.214, 3.134, 0.279], [8.506, 10.607, 7.474], [3.697, 8.345, 0.687], [2.689, 0.532, 8.46], [2.035, 9.051, 9.502], [8.532, 1.833, 10.552], [6.712, 4.172, 6.217], [7.32, 7.802, 2.865], [6.392, 7.138, 0.237], [6.878, 7.688, 8.249], [5.686, 1.091, 5.561], [8.016, 7.043, 5.678], [0.03, 0.008, 9.456], [1.019, 9.968, 6.719], [4.625, 7.569, 8.938], [9.682, 4.906, 6.16], [3.996, 2.674, 8.675], [6.696, 1.797, 8.014], [9.157, 2.379, 5.51], [4.182, 1.347, 2.415], [5.338, 9.816, 2.067], [4.996, 10.109, 8.1], [0.777, 8.706, 1.214], [10.874, 7.253, 9.761], [8.893, 9.931, 1.894], [3.67, 0.529, 0.013], [5.258, 4.885, 9.748]], "Si": [[4.073, 8.818, 2.197], [0.218, 1.658, 2.482], [9.079, 5.95, 5.109], [6.775, 4.437, 4.653], [8.392, 0.27, 2.864], [1.205, 9.643, 2.482], [1.891, 2.756, 4.96], [10.067, 3.33, 6.42]]}}, "structure_relaxed_by_dft": {"cubic_cell_side_angstrom": 10.861, "positions_angstrom": {"Ge": [[5.453, 8.512, 7.463], [1.29, 10.261, 8.374], [0.479, 6.686, 8.146], [2.946, 1.767, 9.822], [6.053, 6.481, 9.461], [5.245, 0.732, 1.222], [3.159, 6.544, 6.366], [4.745, 3.918, 0.277]], "In": [[10.185, 9.21, 10.634], [1.943, 7.297, 0.078], [0.781, 8.225, 5.529], [9.444, 8.042, 2.884], [3.214, 5.682, 3.224], [7.737, 2.765, 1.439], [8.412, 8.584, 7.128], [9.016, 5.812, 10.687], [4.668, 2.209, 4.132], [6.169, 7.74, 4.644], [1.373, 4.321, 0.552], [7.568, 0.383, 9.279], [6.412, 6.014, 2.113], [4.551, 1.217, 7.217], [10.33, 2.346, 9.828], [4.026, 9.562, 9.864], [2.543, 4.264, 8.357], [7.724, 0.898, 5.941], [7.431, 3.689, 8.048], [7.162, 8.967, 0.847]], "O": [[8.265, 10.53, 4.305], [9.419, 1.553, 2.648], [4.656, 4.95, 1.701], [10.244, 7.58, 7.064], [0.422, 2.615, 1.224], [2.297, 6.778, 4.839], [0.951, 2.062, 3.836], [8.282, 9.372, 9.925], [10.241, 6.775, 4.326], [9.507, 3.006, 7.95], [8.204, 5.048, 4.042], [6.041, 10.596, 10.718], [4.518, 7.504, 3.065], [9.14, 7.536, 0.906], [10.37, 4.381, 10.47], [7.78, 4.761, 1.21], [0.782, 0.232, 2.011], [5.72, 5.644, 4.211], [2.739, 9.457, 2.919], [0.688, 5.035, 7.843], [3.691, 4.994, 6.826], [7.023, 0.908, 2.161], [1.964, 7.417, 7.357], [0.242, 9.194, 3.752], [6.511, 9.164, 6.117], [2.878, 3.816, 4.152], [7.616, 5.447, 9.135], [3.078, 1.789, 5.601], [2.403, 5.548, 9.996], [4.512, 7.675, 6.163], [1.448, 2.652, 9.407], [0.825, 3.132, 6.133], [1.742, 5.958, 1.794], [5.802, 2.488, 0.465], [6.444, 3.224, 3.582], [3.179, 3.13, 0.275], [8.52, 10.594, 7.467], [3.669, 8.339, 0.701], [2.685, 0.512, 8.433], [1.998, 9.033, 9.488], [8.495, 1.82, 10.538], [6.71, 4.113, 6.179], [7.298, 7.81, 2.857], [6.375, 7.113, 0.23], [6.866, 7.648, 8.218], [5.696, 1.081, 5.52], [8.014, 7.04, 5.662], [0.016, 0.041, 9.474], [0.927, 9.957, 6.716], [4.603, 7.566, 8.91], [9.653, 4.868, 6.15], [3.999, 2.657, 8.661], [6.662, 1.777, 7.998], [9.15, 2.335, 5.488], [4.155, 1.368, 2.413], [5.314, 9.808, 2.083], [5.012, 10.111, 8.095], [0.768, 8.69, 1.238], [10.828, 7.244, 9.747], [8.891, 9.922, 1.837], [3.647, 0.52, 0.026], [5.195, 4.881, 9.721]], "Si": [[4.054, 8.803, 2.213], [0.217, 1.668, 2.477], [9.078, 5.936, 5.109], [6.78, 4.425, 4.623], [8.38, 0.258, 2.84], [1.192, 9.633, 2.501], [1.906, 2.736, 4.967], [10.052, 3.293, 6.407]]}}, "run_times": ["melt and quench on the learned potential PET-MAD-S 1.6 (with VASP's single points, to correct its pressure), 6 runs (98 to 103 atoms): 3,124 to 14,329 s each on 16 vCPUs (AMD EPYC, Intel Xeon).", "r²SCAN+rVV10 relaxation in VASP, 6 runs (98 to 103 atoms): 735 to 8,930 s each on 16 vCPUs (AMD EPYC).", "r²SCAN response to a field in VASP, 4 runs (98 atoms): 1,321 to 2,398 s each on 16 vCPUs (AMD EPYC, Intel Xeon).", "r²SCAN+rVV10 force constants in VASP, 4 runs (98 atoms): 1,177 to 2,237 s each on 16 vCPUs (AMD EPYC).", "r²SCAN+rVV10 elastic constants in VASP, 6 runs (98 to 103 atoms): 2,263 to 3,655 s each on 16 vCPUs (AMD EPYC).", "HSE06 levels in VASP, 4 runs (98 atoms): 167 to 354 s each on 16 vCPUs (AMD EPYC, Intel Xeon).", "r²SCAN optical spectrum in VASP, 4 runs (98 atoms): 1,367 to 2,161 s each on 16 vCPUs (AMD EPYC, Intel Xeon)."]}